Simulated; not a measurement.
{"material": "amorphous Lu₀.₇Hf₀.₃O₁.₂N₀.₃ on GaN", "family": "amorphous insulators on GaN and silicon carbide", "design": {"channel": "GaN", "host": "Lu", "guest": "Hf", "share": 0.3, "nitrogen": 0.2}, "what": "one cell of amorphous Lu₀.₇Hf₀.₃O₁.₂N₀.₃", "formula": "Hf12Lu28N12O48", "method": "Quenched from the melt with the learned potential PET-MAD, which also gave the vibrations, and relaxed with its cell in r²SCAN (our DFT code). The gap with vibrations is from one snapshot, so its difference from the gap at rest is noisy. A gap is at Γ. It passes over one filled level for every 20 anions, and up to as many empty ones that are spread over fewer than ten atoms. The optical permittivity is from r²SCAN in VASP.", "check_against_measurements": {"summary": "Barriers for holes were compared with 18 photoemission values from three groups, mostly of simple oxides on GaN. A change of insulator within one group's values was 0.63 eV off, against 1.03 eV for predicting no change, but among the metal oxides alone it was hardly better than predicting no change. Barriers for electrons failed the same check (1.6 eV off, no better than no change), and oxynitrides, the interface's own dipole and the other properties are unchecked.", "properties": {"barrier for holes": {"bar": "missed, with an error in a change of 0.63 eV, where 0.5 was allowed and predicting no change gives 1.03", "least_change_taken_as_resolved": "0.65 eV"}}, "failed": {"barrier for electrons": "an error in a change of 1.63 eV, against a bar of 0.50 and 1.60 for predicting no change"}}, "known_limit": "Against 12 measured cases on GaN and SiC, ten of this method's conduction edges were within about 0.8 eV, as often high as low. MgO's was about 3 eV too low, and that of an oxide of Al and Ti 1.5 eV too high. So a change in the barrier for electrons between insulators was no better than predicting none.", "caveats": ["By our own rule, a cell is partly crystallised if its cations' strongest Bragg peak is over half a perfect crystal's. Glassy ones have 0.15 to 0.4 of it, and some lie between.", "The hybrid's gaps of these glasses can miss those of real films by about 2 eV either way. Silica's is 9.9 eV against a measured 8.9 (Afanas'ev and Stesmans, 2000), and MgO's barriers on GaN are 2.3 eV for holes and 0.1 for electrons, against a measured 1.2 and 2.8 (Supardan and colleagues, 2019)."], "quench_ps": 13.8, "partly_crystallised": false, "density_g_cm3": 9.333, "optical_permittivity_zz": 4.242, "gap_ev": {"r2scan": 3.218, "hse06": 4.055, "dielectric_dependent_pbe0": 4.668, "dielectric_dependent_pbe0_with_vibrations": 4.625}, "cations": {"Hf": {"anions_around": 5.667, "median_bond_angstrom": 2.079}, "Lu": {"anions_around": 5.964, "median_bond_angstrom": 2.242}}, "largest_force_left_ev_angstrom": 0.033, "structure_from_learned_potential": {"lattice_angstrom": [[11.206, 0.0, 0.0], [0.0, 11.206, 0.0], [0.0, 0.0, 11.206]], "sites_fractional": [["Lu", 0.004, 0.2615, 0.4281], ["Lu", 0.433, 0.8356, 0.7387], ["O", 0.2201, 0.4474, 0.1317], ["Hf", 0.544, 0.3679, 0.0774], ["Hf", 0.6545, 0.1323, 0.5528], ["O", 0.9785, 0.947, 0.6238], ["Lu", 0.7333, 0.0703, 0.9948], ["Hf", 0.3067, 0.8819, 0.2193], ["O", 0.742, 0.457, 0.7558], ["O", 0.05, 0.5872, 0.2997], ["Lu", 0.251, 0.7661, 0.495], ["N", 0.1637, 0.8413, 0.3311], ["Lu", 0.1508, 0.9443, 0.7095], ["Hf", 0.0304, 0.7573, 0.2401], ["O", 0.0208, 0.4834, 0.6582], ["O", 0.9265, 0.3074, 0.2513], ["N", 0.1726, 0.7111, 0.1096], ["Lu", 0.6266, 0.6286, 0.2127], ["O", 0.3151, 0.2568, 0.6111], ["O", 0.2438, 0.7677, 0.7451], ["Lu", 0.2343, 0.2756, 0.2335], ["Lu", 0.145, 0.3202, 0.7053], ["Lu", 0.6779, 0.311, 0.8478], ["N", 0.9456, 0.4766, 0.0736], ["O", 0.9608, 0.2605, 0.6201], ["O", 0.3324, 0.9948, 0.7805], ["N", 0.4005, 0.0121, 0.3085], ["O", 0.5997, 0.2424, 0.2186], ["Lu", 0.4021, 0.5609, 0.8079], ["O", 0.1048, 0.9202, 0.9043], ["Lu", 0.3241, 0.5912, 0.2248], ["O", 0.1536, 0.1499, 0.362], ["Hf", 0.3378, 0.4264, 0.5191], ["O", 0.3747, 0.2983, 0.375], ["Hf", 0.2316, 0.7979, 0.9585], ["Lu", 0.4906, 0.0989, 0.1554], ["Lu", 0.7076, 0.6028, 0.8729], ["Lu", 0.9462, 0.2762, 0.0587], ["O", 0.6854, 0.4348, 0.9988], ["Lu", 0.8879, 0.7646, 0.5701], ["O", 0.3926, 0.7265, 0.9125], ["O", 0.2902, 0.2289, 0.8525], ["Lu", 0.939, 0.8243, 0.9404], ["Lu", 0.531, 0.9063, 0.4202], ["Hf", 0.7265, 0.8876, 0.7564], ["Lu", 0.518, 0.8262, 0.0312], ["O", 0.3723, 0.2456, 0.1071], ["O", 0.6488, 0.6956, 0.0352], ["O", 0.5843, 0.1899, 0.9801], ["N", 0.4863, 0.4857, 0.2042], ["O", 0.6755, 0.0297, 0.3878], ["O", 0.9206, 0.8374, 0.3858], ["O", 0.6314, 0.9612, 0.1228], ["N", 0.4329, 0.7546, 0.2082], ["N", 0.4473, 0.4198, 0.9244], ["O", 0.8435, 0.1243, 0.1266], ["O", 0.2227, 0.9641, 0.5368], ["Lu", 0.9193, 0.1151, 0.7398], ["Hf", 0.0978, 0.5492, 0.0259], ["O", 0.2679, 0.5746, 0.4121], ["N", 0.1712, 0.4633, 0.8773], ["Lu", 0.7763, 0.8655, 0.2624], ["O", 0.9342, 0.446, 0.4315], ["N", 0.8262, 0.7422, 0.7969], ["O", 0.487, 0.0598, 0.5602], ["O", 0.1592, 0.3718, 0.4824], ["Lu", 0.6063, 0.6583, 0.5506], ["Lu", 0.7755, 0.1786, 0.2925], ["O", 0.1329, 0.2207, 0.0613], ["O", 0.7531, 0.0538, 0.6709], ["O", 0.5784, 0.9056, 0.853], ["O", 0.7085, 0.2787, 0.4643], ["O", 0.5905, 0.2339, 0.6935], ["O", 0.4375, 0.7874, 0.5481], ["O", 0.556, 0.6533, 0.7445], ["O", 0.6397, 0.7605, 0.3573], ["O", 0.1053, 0.1268, 0.7743], ["O", 0.8339, 0.6734, 0.2301], ["Hf", 0.085, 0.5377, 0.4728], ["Lu", 0.8388, 0.4315, 0.6003], ["O", 0.8405, 0.2205, 0.8917], ["N", 0.3187, 0.9436, 0.0456], ["O", 0.6834, 0.8362, 0.5909], ["N", 0.2733, 0.5178, 0.6624], ["Lu", 0.2077, 0.083, 0.9448], ["O", 0.7159, 0.4698, 0.2828], ["Lu", 0.3215, 0.1162, 0.4566], ["Hf", 0.1265, 0.61, 0.7342], ["Lu", 0.4214, 0.16, 0.7343], ["Hf", 0.8884, 0.4977, 0.2498], ["N", 0.0794, 0.6968, 0.5693], ["O", 0.5062, 0.4912, 0.5038], ["O", 0.0729, 0.6852, 0.8965], ["O", 0.8444, 0.9752, 0.8735], ["Hf", 0.2869, 0.3559, 0.9728], ["O", 0.928, 0.86, 0.1284], ["O", 0.9092, 0.1026, 0.4041], ["Lu", 0.566, 0.3789, 0.3562], ["Lu", 0.0465, 0.9778, 0.435], ["O", 0.7867, 0.6061, 0.5453]]}, "structure_after_r2scan": {"lattice_angstrom": [[11.329, 0.094, 0.084], [0.094, 11.251, 0.165], [0.084, 0.165, 11.139]], "sites_fractional": [["Lu", 0.0037, 0.2642, 0.4306], ["Lu", 0.4445, 0.8367, 0.7255], ["O", 0.2212, 0.4457, 0.1321], ["Hf", 0.5418, 0.3727, 0.0767], ["Hf", 0.652, 0.1225, 0.5523], ["O", 0.9893, 0.945, 0.6239], ["Lu", 0.7395, 0.0691, 1.0], ["Hf", 0.3098, 0.8881, 0.2195], ["O", 0.7316, 0.4579, 0.7509], ["O", 0.0443, 0.5917, 0.2982], ["Lu", 0.2498, 0.7643, 0.4928], ["N", 0.1637, 0.8445, 0.3252], ["Lu", 0.1588, 0.9454, 0.7087], ["Hf", 0.0364, 0.7609, 0.2343], ["O", 0.0236, 0.4848, 0.6616], ["O", 0.9201, 0.3097, 0.2554], ["N", 0.173, 0.7059, 0.1067], ["Lu", 0.6219, 0.6341, 0.2133], ["O", 0.3181, 0.256, 0.6139], ["O", 0.2459, 0.7629, 0.7392], ["Lu", 0.2397, 0.2767, 0.2363], ["Lu", 0.146, 0.3193, 0.7061], ["Lu", 0.6788, 0.3078, 0.8479], ["N", 0.9454, 0.4767, 0.0761], ["O", 0.9579, 0.2658, 0.6235], ["O", 0.3348, 0.9899, 0.7758], ["N", 0.3995, 0.0162, 0.3073], ["O", 0.6031, 0.2473, 0.2215], ["Lu", 0.4024, 0.5646, 0.8052], ["O", 0.1034, 0.9178, 0.9026], ["Lu", 0.325, 0.5938, 0.2199], ["O", 0.1536, 0.1548, 0.3676], ["Hf", 0.3379, 0.4273, 0.5193], ["O", 0.3746, 0.301, 0.3764], ["Hf", 0.2331, 0.7968, 0.9564], ["Lu", 0.5023, 0.1051, 0.1611], ["Lu", 0.7032, 0.6035, 0.869], ["Lu", 0.9472, 0.2776, 0.0629], ["O", 0.6829, 0.4353, 0.9945], ["Lu", 0.9024, 0.7669, 0.5758], ["O", 0.394, 0.7276, 0.9112], ["O", 0.2917, 0.2226, 0.8575], ["Lu", 0.9385, 0.8214, 0.934], ["Lu", 0.5286, 0.9039, 0.4207], ["Hf", 0.7218, 0.8925, 0.7542], ["Lu", 0.5147, 0.8304, 0.027], ["O", 0.3775, 0.2483, 0.1099], ["O", 0.6421, 0.6951, 0.0301], ["O", 0.5903, 0.1896, 0.9859], ["N", 0.4878, 0.4894, 0.2029], ["O", 0.6754, 0.0259, 0.3859], ["O", 0.9236, 0.841, 0.3846], ["O", 0.6322, 0.9578, 0.1229], ["N", 0.4331, 0.7574, 0.2118], ["N", 0.4436, 0.42, 0.9229], ["O", 0.8449, 0.1252, 0.1308], ["O", 0.2244, 0.962, 0.5313], ["Lu", 0.9208, 0.1138, 0.738], ["Hf", 0.0967, 0.5454, 0.026], ["O", 0.2643, 0.5732, 0.4082], ["N", 0.1645, 0.4558, 0.8789], ["Lu", 0.7782, 0.8614, 0.264], ["O", 0.9335, 0.4495, 0.4325], ["N", 0.823, 0.7462, 0.7883], ["O", 0.4839, 0.0575, 0.561], ["O", 0.1579, 0.3727, 0.4881], ["Lu", 0.6079, 0.6566, 0.5479], ["Lu", 0.7778, 0.1785, 0.298], ["O", 0.1334, 0.2185, 0.0657], ["O", 0.7686, 0.0421, 0.6533], ["O", 0.5759, 0.91, 0.852], ["O", 0.6986, 0.2695, 0.4632], ["O", 0.5976, 0.2139, 0.7031], ["O", 0.4304, 0.777, 0.539], ["O", 0.556, 0.6508, 0.7432], ["O", 0.6413, 0.759, 0.3643], ["O", 0.1056, 0.127, 0.7725], ["O", 0.8276, 0.6764, 0.2267], ["Hf", 0.0849, 0.5381, 0.4694], ["Lu", 0.848, 0.441, 0.6083], ["O", 0.8432, 0.2193, 0.8907], ["N", 0.3139, 0.9392, 0.0408], ["O", 0.6343, 0.8484, 0.6058], ["N", 0.2751, 0.5137, 0.6641], ["Lu", 0.2004, 0.0807, 0.9475], ["O", 0.7136, 0.4773, 0.2922], ["Lu", 0.3224, 0.117, 0.46], ["Hf", 0.1316, 0.6065, 0.7345], ["Lu", 0.423, 0.154, 0.7377], ["Hf", 0.8839, 0.5034, 0.2521], ["N", 0.0802, 0.6926, 0.5673], ["O", 0.5045, 0.4911, 0.5059], ["O", 0.0713, 0.6818, 0.8933], ["O", 0.8405, 0.9748, 0.8713], ["Hf", 0.2875, 0.3517, 0.9723], ["O", 0.9289, 0.8596, 0.1221], ["O", 0.9118, 0.1068, 0.4118], ["Lu", 0.5662, 0.38, 0.3588], ["Lu", 0.05, 0.9803, 0.4326], ["O", 0.7919, 0.6184, 0.5504]]}, "run_times": ["r²SCAN and HSE06 on the channel's crystal in our DFT code (4 atoms): 11 s on 16 vCPUs (Intel Xeon).", "melt, quench and vibrations of the glass with PET-MAD, 6 runs (100 atoms): 1,238 to 2,257 s each on 4 vCPUs (AMD EPYC, Intel Xeon).", "r²SCAN relaxation of the glass in our DFT code, 6 runs (100 atoms): 292 to 908 s each on 16 vCPUs (Intel Xeon).", "levels of the glass in our DFT code, once with HSE06 and twice with dielectric-dependent PBE0, 6 runs (100 atoms): 770 to 1,617 s each on 16 vCPUs (Intel Xeon).", "melt and quench of the insulator on the channel with PET-MAD, 10 runs (284 atoms): 658 to 1,977 s each on 16 vCPUs (AMD EPYC, Intel Xeon).", "r²SCAN relaxation of the stack in our DFT code, 10 runs (374 atoms): 599 to 1,873 s each on 16 vCPUs (Intel Xeon)."]}